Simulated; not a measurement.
{"formula": "Nb4Ge2C", "space_group": "Pbam", "property": "optical response and colour of a metal", "method": {"name": "r²SCAN", "program": "dft", "known_error": "In our tests on 21 metals, its reflectance near 633 nm missed the measured one by 4 percentage points in the median, but by 19 to 28 in copper, TiN and AuAl₂, and in an earlier test by 38 in VN."}, "notes": ["The spectrum is that of independent particles, without local fields or spin–orbit coupling. The free electrons' damping isn't calculated, but taken as 0.1 eV. The transitions between bands are smeared by 0.1 eV, and their lifetimes, which would smooth peaks and dips, are left out.", "A reflectance is a flat surface's at normal incidence, and the colour is that of its mirror reflection in daylight. They and ε are means over polarisations. The film is free-standing and has that mean ε, and the sunlight is AM1.5G. The sphere is far smaller than the wavelength, and a value for a range is a mean over photon energy.", "The lowest plasmon is taken as the first energy at which ε₁ rises through zero with an ε₂ under 2, or under 5 if that zero is sharp. The strongest peak of energy loss can lie far higher. Over 8 eV ε₁ often grazes zero, so the plasmon can be many eV wide, and another zero could have counted. Its energy hasn't been tested against measurement."], "values": {"unscreened_plasma_energy_of_free_electrons_eV": 3.05, "least_unscreened_plasma_energy_over_polarisations_eV": 2.69, "polarisation_of_plasmon_and_onset": "along b", "lowest_plasmon_eV": 19.77, "interband_onset_eV": null, "reflectance_percent": {"450 nm": 52, "550 nm": 51, "633 nm": 51, "650 nm": 51}, "permittivity_at_633_nm": {"ε1": 7.9, "ε2": 22}, "interband_ε2": {"0.5 eV": 47, "0.75 eV": 33, "1 eV": 29, "1.25 eV": 27, "1.5 eV": 25, "2 eV": 22, "3 eV": 17, "5 eV": 12}, "colour_CIELAB": {"L*": 77, "a*": 0, "b*": 0, "C*": 0}, "sunlight_absorbed_by_an_opaque_piece_percent": 46, "daylight_through_a_10_nm_film_percent": 20, "width_of_hyperbolic_range_eV": 0.0, "absorption_of_a_small_sphere_in_water_um2_per_um3": {"400 to 700 nm": 11, "700 to 1350 nm": 4.6}, "mean_interband_ε2_from_800_to_2500_nm": 30}, "structure": {"cell": {"a": 6.916, "b": 9.853, "c": 3.274}, "sites": [["Nb", "4g", 0.1854, 0.0749, 0], ["Nb", "4h", 0.1332, 0.8005, 0.5], ["Ge", "4g", 0.0717, 0.3578, 0], ["C", "2b", 0, 0, 0.5]], "relaxed_in": "r²SCAN", "starting_structure": "a calculated one from the Alexandria database"}, "ground_state": {"method": "r²SCAN", "program": "dft", "energy_above_hull_meV_per_atom": 106, "magnetic_order": "none"}, "notes_on_the_results": {"notes": ["The free electrons' plasma energy is 3.05 eV (2.7 along a, 3.6 along b and 2.8 along c). The plasmon is given for light polarised along b, where the crystal conducts best. That polarisation's ε₁ first rises through zero at 0.76 eV, but with an ε₂ of 34 that is too damped to count as a plasmon. The lowest zero that is sharp, or has little loss, is the plasmon at 19.77 eV.", "For light polarised along b, the ε₂ of the transitions between bands is already over 1 at 0.3 eV, the lowest energy that is looked at, so no onset is given. A clear window, in which it stays under 1 just above the plasmon, is looked for only where the plasmon lies under 5 eV.", "At 633 nm, depending on the polarisation, it reflects 52% along a, 53% along b and 48% along c, a contrast of 5 points.", "The absorption of a small sphere of it in water has no strong, clear peak between 0.5 and 5 eV, but rises to 42 μm² per μm³ by 5 eV. The sphere's plasmon needs ε₁ near −3.5 and a small ε₂.", "From 4.37 eV to 5.99 eV, ε₁ is negative for one polarisation and positive for another, and that is the widest of several such stretches. But to count as hyperbolic it has to be larger in size than ε₂ in both, and no such range is 0.05 eV wide. Within that stretch it comes nearest at 5.68 eV, where ε is 1.2 + 12i along a, 0.46 + 10i along b and −1.4 + 11i along c."]}, "run_times": {"this_property": ["r²SCAN single point with independent-particle optics (14 atoms, 300 k-points, 150-point k-mesh for the optics, 194 bands, k·p interpolation between the k-points): 1.8 min on 4 vCPUs (Intel Xeon)."]}}